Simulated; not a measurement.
{"material": "amorphous Si₅₂Al₂₄B₂₄ oxide", "family": "silicate glasses and oxynitrides", "design": {"base": "Si", "second": "Al", "second_percent": 24, "third": "B", "third_percent": 24, "fourth": null, "fourth_percent": 0, "nitrogen": 0}, "nominal_atomic_percent": {"Al": 8.7, "B": 8.7, "O": 63.77, "Si": 18.84}, "method": "One cell of this glass, which learned potentials quenched from the melt and DFT then relaxed. One cell's values scatter about the glass's. Springs kept the hot anions from pairing. So fast a quench leaves more disorder than a real glass has, and the composition may really crystallise or unmix. VASP then calculated the cells in r²SCAN+rVV10 at one k-point, without spin. A cell counts as relaxed if no force is over 0.15 eV/Å. A learned potential proposes how the ions follow a strain or a field, and directions in which it slides are pinned. That can leave one cell's modulus a fifth too high. The moduli are Voigt's averages, an upper bound. Neighbours are counted within 1.32 times the cation's usual distance to its three nearest anions, and their means are over the cations. The mean bond length averages each kind of bond's median. The formation energy is from the elements' crystals and molecules, whose runs had their own cutoff and k-meshes, with no correction. The electrons' responses are plain r²SCAN's. The spectrum is of independent electrons on a finer mesh, with the empty bands raised by HSE06's shift. Tauc's line is fitted where α is 30,000 to 200,000 per cm, and no gap is given where it ends well below the cells' lowest transitions. The index is at 633 nm, from ε∞ in a finite field, with that spectrum's dispersion.", "check_against_measurements": {"summary": "Against measurements on dense films and bulk glasses of oxides and oxynitrides, this method's mean error, and its root-mean-square error in a change, were: density 1% low and 5% (45 cases); Young's modulus 18% low and 21% (29 cases); index 1% high and 3% (34 cases); dielectric constant κ 3% low and 37% (76 cases); Tauc gap 13% low and 23% (31 cases, and 1 with no value). Over amorphous materials of all sorts, they were 1% high and 2% for 50 bond lengths, and 1% high and 13% for 53 coordination numbers. No formation energy or thermal conductivity was compared.", "properties": {"density": {"bar": "met", "least_change_taken_as_resolved": "12%"}, "Young's modulus": {"bar": "missed, with an error in a change of 21% (23% among films), against a bar of 11% and 64% for predicting no change", "least_change_taken_as_resolved": "26%"}, "refractive index": {"bar": "missed, with an error in a change of 4.1% among films, against a bar of 3.5% and 19% for predicting no change", "least_change_taken_as_resolved": "7%"}, "dielectric constant κ": {"bar": "missed, with an error in a change of 37% (45% among films), against a bar of 15% and 90% for predicting no change", "least_change_taken_as_resolved": "45%"}, "Tauc gap": {"bar": "missed, with an error in a change of 23%, against a bar of 9% and 39% for predicting no change", "least_change_taken_as_resolved": "26%"}, "mean bond length": {"bar": "missed, with an error in a change of 2.7% among films, against a bar of 2% and 22% for predicting no change", "least_change_taken_as_resolved": "4%"}, "mean coordination number": {"bar": "missed, with an error in a change of 13% (15% among films), against a bar of 10% and 69% for predicting no change", "least_change_taken_as_resolved": "17%"}}}, "atoms_in_the_cell": {"Al": 9, "B": 9, "O": 65, "Si": 19}, "density_g_per_cm3": 2.232, "youngs_modulus_gpa": 64.278, "mean_coordination": 3.838, "mean_bond_length_angstrom": 1.609, "formation_energy_ev_per_atom": -2.889, "bulk_modulus_gpa": 44.087, "shear_modulus_gpa": 25.568, "failures": [], "structure_from_the_learned_potential": {"cubic_cell_side_angstrom": 11.264, "positions_angstrom": {"Al": [[5.173, 1.491, 8.103], [10.24, 10.669, 4.328], [5.83, 0.666, 1.63], [2.399, 0.203, 9.319], [10.356, 2.933, 1.225], [4.005, 5.001, 4.591], [0.835, 5.332, 1.962], [8.181, 2.105, 7.846], [0.157, 0.859, 10.441]], "B": [[10.264, 1.153, 6.322], [9.295, 3.024, 10.345], [0.46, 1.927, 7.736], [6.45, 9.963, 10.651], [8.793, 0.664, 2.156], [3.03, 5.375, 8.637], [2.644, 0.918, 0.825], [4.816, 0.897, 10.678], [1.244, 4.814, 4.697]], "O": [[7.526, 0.454, 1.843], [5.902, 2.708, 1.588], [2.964, 10.044, 8.053], [8.491, 2.967, 9.325], [2.822, 9.642, 3.345], [4.023, 1.099, 0.635], [1.876, 1.118, 10.96], [10.426, 2.302, 10.706], [6.267, 7.593, 5.821], [10.467, 11.011, 0.052], [11.051, 5.843, 8.068], [2.493, 4.256, 4.758], [4.075, 3.97, 0.119], [5.285, 3.203, 8.164], [7.585, 3.023, 6.534], [6.613, 4.458, 10.881], [1.677, 10.042, 10.084], [6.886, 0.832, 8.058], [0.353, 1.483, 6.446], [0.872, 0.99, 8.746], [0.791, 5.539, 3.675], [5.156, 8.444, 3.593], [0.51, 3.663, 1.616], [4.077, 8.944, 1.23], [2.144, 0.54, 2.006], [5.315, 4.31, 5.867], [4.332, 5.63, 8.269], [9.592, 10.735, 2.545], [1.513, 7.741, 8.647], [4.97, 4.69, 3.167], [7.406, 4.826, 2.033], [3.935, 6.639, 5.108], [5.664, 9.818, 7.938], [7.461, 10.232, 9.785], [3.742, 8.371, 9.923], [8.435, 6.434, 0.104], [5.037, 10.943, 2.76], [8.275, 9.837, 7.288], [10.848, 6.275, 1.164], [4.646, 6.52, 0.193], [0.386, 4.63, 5.798], [2.388, 5.745, 1.279], [9.739, 9.244, 5.18], [10.58, 8.531, 7.636], [9.631, 1.264, 7.543], [4.113, 0.726, 9.44], [9.65, 0.763, 5.207], [5.683, 11.02, 11.2], [4.177, 9.192, 5.886], [6.135, 8.683, 10.935], [4.401, 0.549, 6.837], [10.495, 7.452, 10.042], [2.63, 5.511, 9.925], [0.656, 10.908, 4.072], [9.068, 3.876, 0.218], [0.635, 9.631, 1.815], [9.601, 8.631, 0.913], [5.719, 1.995, 10.454], [2.228, 4.955, 7.642], [6.881, 3.096, 3.994], [0.352, 3.234, 8.111], [9.458, 1.819, 2.137], [8.651, 7.271, 6.674], [7.605, 5.349, 5.163], [6.752, 5.583, 7.571]], "Si": [[11.178, 7.369, 8.594], [4.325, 10.227, 7.081], [6.945, 3.887, 5.396], [4.637, 8.109, 11.251], [7.322, 6.482, 6.309], [4.853, 7.925, 5.097], [10.425, 9.959, 1.254], [5.531, 3.344, 0.044], [0.659, 4.664, 7.363], [2.416, 8.917, 9.218], [7.858, 5.011, 0.492], [1.562, 10.504, 2.851], [3.388, 5.463, 0.113], [7.138, 10.442, 8.209], [6.267, 3.9, 2.734], [4.31, 9.521, 2.736], [9.324, 8.748, 6.629], [9.916, 7.166, 0.268], [5.396, 4.675, 7.548]]}}, "structure_relaxed_by_dft": {"cubic_cell_side_angstrom": 11.25, "positions_angstrom": {"Al": [[5.163, 1.493, 8.078], [10.229, 10.661, 4.314], [5.812, 0.653, 1.621], [2.398, 0.2, 9.313], [10.331, 2.951, 1.229], [3.997, 4.984, 4.593], [0.831, 5.338, 1.968], [8.171, 2.1, 7.84], [0.157, 0.871, 10.434]], "B": [[10.257, 1.153, 6.304], [9.28, 3.029, 10.333], [0.45, 1.926, 7.731], [6.464, 9.936, 10.631], [8.773, 0.673, 2.145], [3.018, 5.377, 8.629], [2.648, 0.915, 0.834], [4.824, 0.887, 10.657], [1.236, 4.798, 4.693]], "O": [[7.512, 0.456, 1.813], [5.893, 2.709, 1.582], [2.964, 10.031, 8.046], [8.482, 2.973, 9.307], [2.817, 9.597, 3.333], [4.032, 1.085, 0.64], [1.876, 1.12, 10.955], [10.407, 2.302, 10.703], [6.25, 7.574, 5.825], [10.455, 10.997, 0.047], [11.023, 5.85, 8.054], [2.486, 4.233, 4.753], [4.062, 3.953, 0.105], [5.262, 3.206, 8.159], [7.577, 3.02, 6.532], [6.6, 4.46, 10.86], [1.697, 10.023, 10.089], [6.875, 0.837, 8.05], [0.36, 1.482, 6.438], [0.876, 0.998, 8.743], [0.781, 5.541, 3.679], [5.15, 8.409, 3.586], [0.507, 3.671, 1.62], [4.084, 8.928, 1.216], [2.145, 0.526, 2.01], [5.312, 4.311, 5.858], [4.32, 5.635, 8.251], [9.579, 10.73, 2.541], [1.518, 7.73, 8.636], [4.955, 4.683, 3.164], [7.393, 4.823, 2.033], [3.915, 6.62, 5.112], [5.653, 9.815, 7.934], [7.475, 10.211, 9.761], [3.76, 8.351, 9.902], [8.422, 6.434, 0.093], [5.038, 10.914, 2.762], [8.263, 9.839, 7.255], [10.83, 6.276, 1.17], [4.653, 6.494, 0.197], [0.374, 4.603, 5.796], [2.386, 5.742, 1.291], [9.744, 9.235, 5.168], [10.564, 8.544, 7.643], [9.623, 1.254, 7.534], [4.108, 0.729, 9.42], [9.639, 0.777, 5.182], [5.685, 10.992, 11.168], [4.17, 9.177, 5.876], [6.156, 8.654, 10.925], [4.393, 0.558, 6.813], [10.493, 7.454, 10.039], [2.623, 5.514, 9.92], [0.662, 10.889, 4.078], [9.049, 3.883, 0.224], [0.628, 9.613, 1.817], [9.574, 8.627, 0.916], [5.725, 1.989, 10.438], [2.208, 4.945, 7.642], [6.864, 3.083, 3.99], [0.322, 3.231, 8.109], [9.442, 1.828, 2.135], [8.645, 7.269, 6.671], [7.601, 5.343, 5.156], [6.751, 5.577, 7.569]], "Si": [[11.166, 7.373, 8.587], [4.318, 10.22, 7.064], [6.939, 3.88, 5.388], [4.654, 8.085, 11.231], [7.319, 6.476, 6.306], [4.839, 7.905, 5.094], [10.406, 9.95, 1.256], [5.523, 3.338, 0.036], [0.639, 4.66, 7.361], [2.43, 8.9, 9.211], [7.838, 5.016, 0.491], [1.565, 10.478, 2.855], [3.382, 5.452, 0.12], [7.133, 10.433, 8.191], [6.251, 3.892, 2.731], [4.311, 9.491, 2.73], [9.318, 8.747, 6.618], [9.899, 7.167, 0.27], [5.389, 4.677, 7.542]]}}, "run_times": ["melt and quench on the learned potential PET-MAD-S 1.6 (with VASP's single points, to correct its pressure), 6 runs (97 to 102 atoms): 5,698 to 8,266 s each on 4 vCPUs (AMD EPYC).", "r²SCAN+rVV10 relaxation in VASP, 6 runs (97 to 102 atoms): 271 to 1,022 s each on 16 vCPUs (AMD EPYC, Intel Xeon).", "r²SCAN response to a field in VASP, 4 runs (97 to 102 atoms): 1,502 to 1,947 s each on 16 vCPUs (AMD EPYC).", "r²SCAN response to a field in VASP (again, by damped steps, as the Born charges had missed their sum rule), 2 runs (102 atoms): 1,101 to 1,781 s each on 16 vCPUs (AMD EPYC, Intel Xeon).", "r²SCAN+rVV10 force constants in VASP, 4 runs (97 to 102 atoms): 395 to 648 s each on 16 vCPUs (AMD EPYC, Intel Xeon).", "r²SCAN+rVV10 elastic constants in VASP, 6 runs (97 to 102 atoms): 654 to 1,564 s each on 16 vCPUs (AMD EPYC, Intel Xeon).", "HSE06 levels in VASP, 4 runs (97 to 102 atoms): 77 to 169 s each on 16 vCPUs (AMD EPYC, Intel Xeon).", "r²SCAN optical spectrum in VASP, 4 runs (97 to 102 atoms): 360 to 585 s each on 16 vCPUs (AMD EPYC, Intel Xeon)."]}